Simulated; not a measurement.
{"formula": "HgCdS2", "space_group": "R-3m", "property": "effective masses", "method": {"name": "r²SCAN+rVV10 without spin–orbit coupling or phonons, as the bare bands' conductivity masses, averaged over each edge's carriers at 300 K", "program": "The DFT code and BoltzTraP2 26.3.1", "known_error": "In our tests against HSE06 with spin–orbit coupling, r²SCAN's mean masses were 8% off for the electrons of 12 semiconductors and 13% off for the holes of nine, which were mostly too light."}, "notes": ["A carrier's mass is the harmonic mean over directions.", "The distance to the next band is the least at one k-point, among the states within 0.1 eV of the edge.", "Spin–orbit coupling on its heavy atoms can change the masses markedly.", "Coordinates of k are in the reciprocal axes of the conventional cell.", "The remaining notes are on the crystal's structure and ground state.", "Without spin–orbit coupling, a narrow gap in r²SCAN+rVV10 of a compound of Sb, Te, Hg or Tl can be too wide as well as too narrow."], "caution": "The crystal's structure or ground state is in some doubt; see the notes after the results.", "values": {"electron_mass_mₑ": 0.23, "electron_masses_by_direction_mₑ": {"in the ab plane": 0.32, "along c": 0.14}, "electron_density_of_states_mass_mₑ": 0.24, "effective_density_of_conduction_states_at_300_K_per_cm3": 2.9e+18, "conduction_bottom_at": "Γ", "distance_to_the_next_conduction_band_eV": 3.31, "hole_mass_mₑ": 0.71, "hole_masses_by_direction_mₑ": {"in the ab plane": 0.8, "along c": 0.59}, "hole_density_of_states_mass_mₑ": 4.5, "effective_density_of_valence_states_at_300_K_per_cm3": 2.4e+20, "valence_top_at": "zone-boundary point k = (0, 0.5, 1)", "distance_to_the_next_valence_band_eV": 0.54}, "structure": {"cell": {"a": 4.06, "c": 21.81}, "sites": [["Hg", "3a", 0, 0, 0], ["Cd", "3b", 0, 0, 0.5], ["S", "6c", 0, 0, 0.1059]], "relaxed_in": "r²SCAN+rVV10", "starting_structure": "a calculated one from the Alexandria database"}, "ground_state": {"method": "r²SCAN+rVV10", "program": "dft", "energy_above_hull_meV_per_atom": 106, "magnetic_order": "none"}, "notes_on_the_results": {"notes": ["The remaining notes are on the crystal's structure and ground state.", "Another structure of this formula, one built by analogy in space group P-4m2, lies 80 meV per atom below the crystal."]}, "run_times": {"this_property": ["r²SCAN+rVV10 single point with band energies, 7 runs (4 atoms, 108 k-points): from 4 s (bands at 1 k-point) to 11 s (bands at 58 k-points) on 4 vCPUs (Intel Xeon), summing to 54 s.", "BoltzTraP2, band interpolation and Boltzmann transport (4 atoms, 3 bands, 659 irreducible k-points): 36 s on 4 vCPUs (AMD EPYC).", "Together these used 6.0 vCPU-minutes."]}}